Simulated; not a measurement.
{"formula": "Ti3Ir2Ga3", "space_group": "P-62m", "property": "Bader charges", "method": {"name": "r²SCAN, with Bader's analysis of the density", "program": "our DFT code", "known_error": "In our tests on over 100 crystals, our DFT code's and VASP's mean charges of an element differed by 0.01 e in the median, and by about 0.3 e at most, in perchlorates, where our DFT code's match a calculation with all the electrons."}, "notes": ["A Bader charge is not an oxidation state: in a salt it's usually smaller, and in an alloy it also counts how the atoms share the space.", "Our own script averages the atoms' charges, and gives any maximum of the density on a bond between two like atoms of a non-metal or metalloid to those atoms.", "Electrons between the atoms, as in an electride, count as an atom's unless the density has a maximum there.", "The values leave out spin–orbit coupling."], "structure": {"cell": {"a": 7.004, "c": 2.962}, "sites": [["Ti", "3f", 0.4026, 0, 0], ["Ir", "2d", "1/3", "2/3", 0.5], ["Ga", "3g", 0.7669, 0, 0.5]], "relaxed_in": "r²SCAN", "starting_structure": "a calculated one, made by putting other elements into a structure from the Materials Project or the Crystallography Open Database and relaxing it with the learned potential PET-OMat"}, "values": {"mean_charges_e": {"Ti": 1.46, "Ir": -1.75, "Ga": -0.29}, "mean_basin_volumes_Å3": {"Ti": 9.7, "Ir": 21.7, "Ga": 17.7}}, "ground_state": {"method": "r²SCAN", "program": "our DFT code", "energy_above_hull_meV_per_atom": 61, "magnetic_order": "none"}, "run_times": {"this_property": ["Our DFT code, r²SCAN single point with Bader charges (8 atoms, 833 k-points): 26 s on 4 vCPUs (AMD EPYC)."]}}